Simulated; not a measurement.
{"formula": "ZnIn2CrO6", "space_group": "P1", "property": "band gap and magnetic moments under pressure", "method": {"name": "r²SCAN+U (U = 1 eV on Cr), from cells of slightly less and more volume with the shape and atoms relaxed, at 0 K", "program": "dft", "known_error": "In our tests of r²SCAN on nine mostly stiff crystals without moments, the gap's dE/d ln V was on average 1.0 eV from the measured one and its dE/dP 7 meV per GPa, though a soft crystal's error per GPa can be many times that, and those tests say nothing of a magnet's slopes."}, "notes": ["The remaining notes are on the crystal's structure and ground state.", "r²SCAN+U can choose the wrong magnetic order, or give one to a crystal that really has none."], "caution": "Some of these results are doubtful; see the notes after them.", "values": {"gap_slope_with_pressure_meV_per_GPa": -10.7, "gap_slope_with_log_volume_eV": 1.52, "least_direct_gap_slope_with_log_volume_eV": null, "log_moment_slope_with_log_volume": 0.28, "hydrostatic_bulk_modulus_GPa": 142}, "structure": {"cell": {"a": 5.222, "b": 5.298, "c": 5.549, "alpha": 117.96, "beta": 90.87, "gamma": 119.04}, "sites": [["Zn", "1a", 0, 0, 0], ["In", "1a", 0.2329, 0.4644, 0.6732], ["In", "1a", 0.7437, 0.4678, 0.185], ["Cr", "1a", 0.5258, 0.0393, 0.549], ["O", "1a", 0.1799, 0.9579, 0.3493], ["O", "1a", 0.3216, 0.9576, 0.8336], ["O", "1a", 0.4456, 0.6095, 0.37], ["O", "1a", 0.6406, 0.5238, 0.8294], ["O", "1a", 0.803, 0.2002, 0.3424], ["O", "1a", 0.9044, 0.2229, 0.8379]], "relaxed_in": "r²SCAN+U (U = 1 eV on Cr)", "starting_structure": "a calculated one from the Alexandria database"}, "ground_state": {"method": "r²SCAN+U", "program": "dft", "energy_above_hull_meV_per_atom": 93, "band_gap_eV": 0.84, "magnetic_order": "ferromagnetic"}, "notes_on_the_results": {"notes": ["With 2% less and more volume (steps of 0.02 in ln V), and the shape and atoms relaxed, in the same magnetic order, the pressure changes by +3.02 and −2.65 GPa, which is a bulk modulus of 142 GPa. Each 1% of volume changes a by 0.16%, b by 0.26% and c by 0.39%, and the angles too.", "The r²SCAN+U gap changes by −27 meV when squeezed and by +34 meV when stretched, so dE/d ln V is 1.52 eV and dE/dP is −10.7 meV per GPa.", "The least direct gap changes by −47 meV when squeezed and by +58 meV when stretched. Those make no single slope. The squeezed side alone gives a dE/d ln V of 2.37 eV and the stretched side 2.90, and neither counts as a result.", "The integral of the spin density's size, which is 0.25 μB per atom, changes by −0.59% when squeezed and by +0.51% when stretched, so d ln m/d ln V is 0.28. The net moment doesn't change.", "The remaining notes are on the crystal's structure and ground state.", "In our tests on oxides of tetravalent or pentavalent Cr, so narrow a gap in r²SCAN with a U was typically a quarter of HSE06's. So it may be several times too narrow, though the only one that we could set against measurement was too wide."]}, "run_times": {"this_property": ["r²SCAN+U relaxation in a fixed cell, 9 runs (10 atoms, 7×7×7 k-mesh, spin-polarised): from 35 s (1 step) to 2.3 min (6 steps) on 16 vCPUs (Intel Xeon), summing to 13 min.", "r²SCAN+U single point with band energies, 3 runs (10 atoms, 7×7×7 k-mesh, spin-polarised): from 31 s (bands at 158 k-points) to 43 s (bands at 128 k-points) on 16 vCPUs (Intel Xeon), summing to 1.8 min.", "Together these used 4.0 vCPU-hours."]}}